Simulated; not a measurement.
{"formula": "CaMg(PO4)F", "space_group": "C2/c", "property": "phonon spectrum", "method": {"name": "harmonic phonons by finite displacements in r²SCAN", "program": "The DFT code for the forces and phonopy 4.13 for the interpolation, with our own scripts for the force constants and sums", "known_error": "In our tests of r²SCAN on insulators without moments, the highest optical frequency at Γ, without any longitudinal shift, was typically 1.3% from the measured one (91 crystals) and the entropy at 298 K 1.2% (62), with nine in ten within about 6 and 4%, but one soft polar mode was 30% too low."}, "notes": ["The force constants are from frozen waves at 6 distinct wavevectors, on a superlattice that is at least 10 Å across.", "The LO–TO splitting is from Born charges and ε∞ found by perturbation theory with r²SCAN.", "The optical frequencies at Γ are without the shift of the longitudinal modes.", "The sums over the modes are given whether or not the crystal survives to each temperature, and leave out anharmonicity and thermal expansion.", "An instability between the calculated wavevectors could be missed, as could a weak one to a uniform strain.", "The Debye temperature is that of a Debye spectrum with the same mean frequency, and can lie far from the usual one, which rests on the sound waves.", "A negative frequency is an imaginary one.", "Wavevectors q are in the reciprocal axes of the conventional cell. After ≡ comes the shortest equivalent one.", "The remaining notes are on the crystal's structure and ground state.", "The gap in r²SCAN is typically 20 to 30% too narrow, by our tests."], "caution": "Some of these results are doubtful; see the notes after them.", "values": {"has_imaginary_modes": false, "highest_frequency_cm-1": 1117, "optical_frequencies_at_gamma_cm-1": [37, 70, 132, 144, 159, 167, 173, 198, 213, 241, 246, 260, 269, 269, 275, 280, 284, 286, 295, 308, 318, 320, 372, 383, 421, 447, 455, 472, 515, 550, 569, 582, 584, 585, 599, 601, 655, 944, 948, 997, 999, 1017, 1022, 1029, 1067], "highest_longitudinal_frequency_at_gamma_cm-1": 1117, "frequencies_at_zone_boundary_cm-1": {"q = (1/2, 1/2, 0)": [42, 78, 106, 130, 146, 150, 162, 168, 176, 189, 192, 220, 225, 227, 237, 241, 250, 256, 279, 281, 289, 300, 304, 324, 358, 403, 411, 427, 431, 469, 469, 525, 540, 563, 577, 594, 599, 606, 616, 655, 943, 946, 999, 1020, 1035, 1035, 1047, 1098], "q = (1/2, 1/2, 1/2)": [49, 84, 119, 139, 141, 158, 166, 180, 184, 186, 202, 203, 225, 230, 235, 248, 259, 270, 280, 283, 304, 309, 314, 341, 356, 359, 419, 419, 440, 441, 457, 480, 550, 578, 578, 596, 601, 610, 636, 645, 944, 946, 997, 1016, 1024, 1038, 1048, 1108], "q = (1, 0, 0) ≡ (0, 1, 0)": [54, 59, 116, 134, 146, 153, 156, 162, 191, 193, 210, 231, 233, 237, 239, 257, 260, 262, 272, 279, 284, 299, 315, 336, 337, 379, 394, 416, 440, 464, 490, 522, 550, 574, 580, 589, 593, 598, 607, 656, 941, 946, 1006, 1019, 1024, 1041, 1056, 1101], "q = (0, 0, 1/2)": [70, 70, 89, 89, 119, 119, 158, 158, 190, 190, 214, 214, 226, 226, 262, 262, 264, 264, 283, 283, 308, 308, 334, 334, 348, 348, 408, 408, 445, 445, 467, 467, 564, 564, 596, 596, 598, 598, 646, 646, 946, 946, 999, 999, 1022, 1022, 1087, 1087], "q = (1, 0, 1/2) ≡ (0, 1, 1/2)": [82, 82, 136, 136, 152, 152, 171, 171, 185, 185, 206, 206, 236, 236, 251, 251, 268, 268, 284, 284, 304, 304, 318, 318, 359, 359, 423, 423, 428, 428, 477, 477, 572, 572, 578, 578, 606, 606, 635, 635, 944, 944, 1010, 1010, 1036, 1036, 1077, 1077]}, "dispersion_cm-1": {"(ζ, 0, 0)": {"ζ = 0": [0, 0, 0, 37, 71, 132, 144, 159, 173, 174, 213, 219, 243, 246, 264, 269, 269, 275, 280, 284, 289, 295, 310, 318, 372, 383, 414, 421, 447, 455, 472, 515, 569, 576, 582, 585, 589, 599, 601, 655, 944, 948, 999, 1017, 1019, 1029, 1067, 1092], "ζ = 1/2*": [64, 67, 102, 113, 140, 148, 164, 173, 178, 198, 204, 205, 216, 223, 238, 246, 259, 275, 277, 293, 293, 306, 314, 340, 346, 376, 389, 426, 434, 466, 472, 523, 543, 571, 580, 587, 601, 603, 611, 655, 942, 946, 1005, 1021, 1033, 1039, 1059, 1082], "ζ = 1": [54, 59, 116, 134, 146, 153, 156, 162, 191, 193, 210, 231, 233, 237, 239, 257, 260, 262, 272, 279, 284, 299, 315, 336, 337, 379, 394, 416, 440, 464, 490, 522, 550, 574, 580, 589, 593, 598, 607, 656, 941, 946, 1006, 1019, 1024, 1041, 1056, 1101]}, "(0, ζ, 0)": {"ζ = 0": [0, 0, 0, 37, 70, 132, 144, 160, 167, 173, 198, 213, 241, 246, 261, 269, 269, 275, 280, 284, 286, 308, 310, 320, 348, 383, 421, 428, 455, 464, 487, 515, 550, 575, 582, 584, 599, 601, 611, 655, 947, 948, 997, 999, 1017, 1022, 1067, 1117], "ζ = 1/2*": [-12, 69, 75, 88, 134, 154, 157, 177, 190, 191, 196, 210, 220, 225, 237, 246, 257, 264, 273, 281, 298, 306, 312, 333, 345, 390, 416, 437, 442, 470, 478, 519, 549, 569, 575, 589, 601, 604, 608, 655, 943, 948, 1000, 1005, 1031, 1036, 1051, 1111], "ζ = 1": [54, 59, 116, 134, 146, 153, 156, 162, 191, 193, 210, 231, 233, 237, 239, 257, 260, 262, 272, 279, 284, 299, 315, 336, 337, 379, 394, 416, 440, 464, 490, 522, 550, 574, 580, 589, 593, 598, 607, 656, 941, 946, 1006, 1019, 1024, 1041, 1056, 1101]}, "(0, 0, ζ)": {"ζ = 0": [0, 0, 0, 37, 120, 132, 144, 159, 173, 185, 198, 213, 246, 260, 263, 269, 269, 275, 280, 284, 294, 295, 310, 318, 358, 372, 383, 421, 447, 455, 472, 515, 564, 569, 582, 585, 594, 599, 601, 683, 944, 948, 997, 999, 1017, 1029, 1067, 1103], "ζ = 1/4*": [45, 52, 58, 79, 114, 132, 141, 161, 186, 191, 201, 203, 240, 248, 258, 267, 269, 271, 274, 290, 302, 303, 314, 325, 353, 367, 390, 427, 434, 458, 466, 487, 564, 569, 590, 594, 596, 600, 610, 673, 944, 947, 998, 1000, 1018, 1026, 1074, 1099], "ζ = 1/2": [70, 70, 89, 89, 119, 119, 158, 158, 190, 190, 214, 214, 226, 226, 262, 262, 264, 264, 283, 283, 308, 308, 334, 334, 348, 348, 408, 408, 445, 445, 467, 467, 564, 564, 596, 596, 598, 598, 646, 646, 946, 946, 999, 999, 1022, 1022, 1087, 1087]}}, "density_of_states": {"bin_width_cm-1": 100, "percent_of_modes": [5, 16, 22, 11, 11, 10, 7, 0, 0, 5, 11, 1]}, "mean_frequency_cm-1": 445, "mean_frequency_by_element_cm-1": {"Ca": 197, "Mg": 347, "P": 643, "O": 505, "F": 350}, "debye_temperature_of_the_mean_frequency_K": 853, "widest_gap_cm-1": 255, "branch_groups": [{"branches": 32, "range_cm-1": [0, 525], "kinetic_energy_percent": {"O": 44, "Ca": 19, "F": 16, "Mg": 15}}, {"branches": 8, "range_cm-1": [539, 686], "kinetic_energy_percent": {"O": 57, "P": 16, "Mg": 14, "F": 13}}, {"branches": 2, "range_cm-1": [941, 949], "kinetic_energy_percent": {"O": 98}}, {"branches": 6, "range_cm-1": [997, 1117], "kinetic_energy_percent": {"O": 57, "P": 43}}], "zero_point_energy_meV_per_atom": 82.7, "vibrational_free_energy_meV_per_atom": {"50 K": 83, "100 K": 81, "200 K": 74, "298 K": 59, "600 K": -17, "1000 K": -172}, "vibrational_entropy_J_per_K_mol_atoms": {"50 K": 1.0, "100 K": 4.0, "200 K": 10.9, "298 K": 17.0, "600 K": 31.0, "1000 K": 42.7}, "isochoric_heat_capacity_J_per_K_mol_atoms": {"50 K": 2.2, "100 K": 6.7, "200 K": 13.4, "298 K": 17.2, "600 K": 22.1, "1000 K": 23.8}, "isochoric_specific_heat_at_298_K_J_per_g_K": 0.773, "mean_on_site_force_constant_N_per_m": {"Ca": 128, "Mg": 207, "P": 1008, "O": 329, "F": 171}, "rms_displacement_along_one_axis_at_298_K_Å": null, "rms_displacement_along_one_axis_at_0_K_Å": null, "rms_displacement_by_axis_at_298_K_Å": null}, "structure": {"cell": {"a": 6.517, "b": 8.733, "c": 6.918, "beta": 112.48}, "sites": [["Ca", "4e", 0, 0.337, 0.25], ["Mg", "4a", 0, 0, 0], ["P", "4e", 0, 0.679, 0.25], ["O", "8f", 0.1083, 0.2197, 0.6312], ["O", "8f", 0.1707, 0.4279, 0.9097], ["F", "4e", 0, 0.0838, 0.25]], "relaxed_in": "r²SCAN", "starting_structure": "a calculated one from the Materials Project"}, "ground_state": {"method": "r²SCAN", "program": "dft", "energy_above_hull_meV_per_atom": 0, "magnetic_order": "none"}, "notes_on_the_results": {"notes": ["No mode is imaginary at the wavevectors that were calculated. Between them the interpolation dips to 21i cm⁻¹ in a few modes, which is probably its own error. Calculated directly at q = (0, 2/5, 0), where it gave 20i, the lowest mode is 23 cm⁻¹.", "The zone's boundary is listed only where a wave doubles the cell. The softest mode there has 81% of its kinetic energy on Ca and 14% on O, and moves the atoms mostly along c. Ca moves furthest.", "The displacements are unsettled and may be far off, and the sums at 50 to 200 K are less sure than the rest, since they rest on the longest waves, which the interpolation makes too soft.", "The dispersion's lines are in the reciprocal axes of the conventional cell, and run from Γ up to the wave that doubles the primitive cell. A point with * is interpolated, which is least sure for the lowest branches, and can make a real mode imaginary. At ζ = 0 the longitudinal modes have their shift for that direction. Here the interpolation may well make the lowest modes too soft."]}, "run_times": {"this_property": ["r²SCAN single point, 32 runs (16 atoms): from 12 s to 21 s (both of those: 64 k-points) on 4 vCPUs (AMD EPYC), summing to 9.8 min.", "r²SCAN single point, 104 runs: from 7 s (32 atoms, 32 k-points) to 31 s (80 atoms, 15 k-points) on 16 vCPUs, summing to 26 min.", "r²SCAN DFPT permittivity and Born charges with their ground state (16 atoms, 48 k-points, further k-points of its own for the field's response): 10 s on 16 vCPUs (AMD EPYC).", "phonopy, phonon spectrum and thermal properties from given force constants (16 atoms): 6 s on 4 vCPUs (AMD EPYC).", "phonopy, phonon density of states from given force constants (16 atoms): 3 s on 4 vCPUs (AMD EPYC).", "phonopy, phonon dispersion from given force constants (16 atoms): 2 s on 4 vCPUs (AMD EPYC).", "Together these used 7.7 vCPU-hours."]}}